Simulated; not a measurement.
{"formula": "ErVO3", "space_group": "Pnma", "property": "electric field gradients and quadrupole couplings", "method": {"name": "r²SCAN+U (U = 1 eV on V)", "program": "our DFT code", "known_error": "In our tests on 74 crystals, none a known magnet or with a U, 83 quadrupole couplings lay typically 10% from the measured ones, but small ones can be far off, and in four salts with nearly degenerate d orbitals Fe's Mössbauer splittings were mostly 1.6 to 3 times too large."}, "notes": ["The gradients are for atoms at rest. Vzz is the tensor's principal value of largest size. A coupling is the size of eQVzz/h, for the isotope's tabulated quadrupole moment Q (Stone, IAEA, INDC(NDS)-0833, 2021). A site's number counts its element's sites in the structure's order.", "The gradients are those of the magnetic state, whose order, uneven filling of the orbitals or slight distortion can give a site a gradient or an asymmetry that the structure's symmetry forbids. Where it makes a site's atoms differ, the largest is given. An NQR line leaves out the hyperfine field of that order, which would split it.", "Any hyperfine field from the 4f moments of Er is left out.", "The remaining notes are on the crystal's structure and ground state.", "Er is calculated as trivalent, with its 4f electrons held in the core, so their moment and levels are left out. Its PAW file is pslibrary's, regenerated with an added f projector that was set by agreement with VASP.", "In our tests on oxides, the gap in r²SCAN with a U missed measured ones by 0.5 eV on average, and was about as often too wide as too narrow.", "r²SCAN+U can choose the wrong magnetic order, or give one to a crystal that really has none."], "caution": "The crystal's structure or ground state is in some doubt; see the notes after the results.", "structure": {"cell": {"a": 5.658, "b": 7.486, "c": 5.219}, "sites": [["Er", "4c", 0.0738, 0.25, 0.4789], ["V", "4a", 0, 0, 0], ["O", "4c", 0.4525, 0.25, 0.6207], ["O", "8d", 0.1874, 0.5595, 0.6925]], "relaxed_in": "r²SCAN+U (U = 1 eV on V)", "starting_structure": "a calculated one from the Materials Project"}, "values": {"sites": {"Er": {"Vzz_1e21_V_per_m2": null}, "V": {"Vzz_1e21_V_per_m2": -6.39, "asymmetry": 0.34, "Vzz_axis": "towards a neighbouring O", "isotope": "51V", "quadrupole_coupling_size_MHz": 8.03, "highest_NQR_line_MHz": 1.7}, "O1": {"Vzz_1e21_V_per_m2": null, "asymmetry": null, "isotope": "17O", "quadrupole_coupling_size_MHz": null, "highest_NQR_line_MHz": null}, "O2": {"Vzz_1e21_V_per_m2": -3.46, "asymmetry": 0.5, "isotope": "17O", "quadrupole_coupling_size_MHz": 2.14, "highest_NQR_line_MHz": 0.615}}}, "ground_state": {"method": "r²SCAN+U", "program": "our DFT code", "energy_above_hull_meV_per_atom": 0, "magnetic_order_without_4f_moments": "ferromagnetic", "kind_of_order_is_decided_in_this_method": false}, "notes_on_the_results": {"notes": ["In 10²¹ V/m², Vzz comes out as −17.9 (asymmetry 0.33) at Er. That isn't given as a value, since the 4f electrons are frozen as a round shell, which leaves out their own gradient.", "By Löwdin's projections, V's d orbitals hold 3.31 electrons, and dxy + dx²−y² − (dxz + dyz)/2 − dz² is −0.66, with z along the axis of Vzz. These counts move charge from anions to cations, so they compare only between sites with like neighbours, and to about 0.03 electron. A positive imbalance makes Vzz more positive, but uneven p orbitals, which aren't counted, often outweigh it.", "The remaining notes are on the crystal's structure and ground state.", "The magnetic order is undecided, since the lowest states are too close to rank with confidence.", "The gap depends on the order: in r²SCAN+U, though on other k-points, another state, with opposed spins and no net moment, has a gap that is about 0.3 eV wider.", "The electrons with a U may settle in several states, and this is the lowest that a search found in this cell."]}, "run_times": {"this_property": ["Our DFT code, r²SCAN+U single point with electric field gradients (20 atoms, 180 k-points, spin-polarised): 77 s on 16 vCPUs (Intel Xeon).", "Our DFT code, r²SCAN+U single point (20 atoms, 180 k-points, spin-polarised): 69 s on 16 vCPUs (Intel Xeon).", "Together these used 39 vCPU-minutes."]}}